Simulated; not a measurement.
{"film": "amorphous In–Ga–Zn oxide (In:Ga:Zn = 2:1:2)", "defect": "one added H", "method": "Plane-wave PAW DFT in VASP 6.6.1, with the potentials In_d, Ga_d_GW, Zn, O and H, at 450 eV, in a periodic amorphous cell of about 72 metal atoms, made self-consistent at the one k-point (¼, ¼, ¼). Each run begins with a rough one in PBEsol, which in a charged cell gives a BRMIX warning, as it starts from neutral atoms. Every run is a single point at a structure that r²SCAN relaxed in our DFT code, in a cell that a learned potential had quenched. A defect's structure is a minimum from a search about one site. It needn't be the lowest there, nor its charge the stable one. The cell has one defect for about 100 O, and a uniform background cancels any charge. Its O are matched to the perfect film's by the least movement, which also names any vacant site, and a distance from the defect is from the nearest of that site and its H. r²SCAN and LAK are meta-GGAs, and HSE06 is a screened hybrid. A shift is a core electron's binding energy, as XPS sees it, less its element's mean in the perfect cell. An initial-state shift has no hole, and is that of the depth of r²SCAN's 1s level, for the metals too. A shift with the hole comes from the cost in total energy of taking an electron from one atom's O 1s, In 3d, Ga 2p or Zn 2p shell and out of the cell, while the valence electrons relax, without spin, and the atoms and the other core electrons are held. That cost less the 1s level's depth is set against its mean over eight O, or two atoms of that metal, drawn at random from the perfect cell, and the difference is added to the initial-state shift. A defect's cell is aligned with the perfect one on the levels of the half of the atoms that lie furthest from the defect. The atoms described are any hydroxyl's O, the nearest metal to any H on metal and, where electrons are trapped, the nearby metal or pair of metals whose spheres gain most s electrons in r²SCAN. Beside an H, those must also match the metals that hold the electrons in our DFT code. If that leaves no O or no metal, the most changed one is added, which is that within 4 Å whose 1s level the defect moves most, up or down. In, Ga and Zn count as bonded to O within 2.65, 2.35 and 2.5 Å, and to H within 2.45, 2.2 and 2.25, and H to O within 1.3.", "film's_making": "The film is modelled by 7 cubic, periodic and stoichiometric cells of 161 atoms, with no surface and no hydrogen of their own. A learned potential cooled each from a melt, at 10 K/ps from 1,900 to 700 K, at no pressure. 1 more of this film's cells was dropped for beginning to crystallise. r²SCAN relaxed the cells to zero pressure, though a cube keeps a shear stress of about 1 GPa, and aged them: it put a vacancy (neutral, and +2) or a proton at each O, or a hydride beside each metal atom, relaxed, undid that and relaxed again, and kept any form that was over 0.04 eV lower with no O–O or metal–metal bond. A wider search can still find lower ones. A sputtered or ALD film isn't made so, and its structure may differ.", "known_errors": "An initial-state shift can have the wrong sign beside a defect: in our first 450 or so defects, r²SCAN's hole added 0.4 to 1.0 eV at a hydroxyl, and took 0.3 to 1.0 eV from a metal with trapped electrons, 0.2 ± 0.1 from a hydride's metal and 0.1 ± 0.2 from an O beside a vacancy. Beside a charged defect that was alone, with no free carriers, the shifts would be roughly 0.2 eV higher for each positive charge and lower for each negative one, which can be 100% of them, and that isn't added. The few drawn atoms leave the zero of the shifts with a hole unsure by about 0.04 eV, or 8% of a shift of 0.5 eV. In five defects' cells, a cutoff of 600 eV or four k-points moved r²SCAN's shifts by at most 0.01 eV, or 2% of their mean size. Between gases, such shifts were within about 5% of those of PySCF with all electrons, though each metal had only two or three gases. No larger cell was tried, and no second code has repeated a film.", "lab_check": "Against hydroxyls' measured O 1s shifts in eight crystalline hydroxides and oxyhydroxides, r²SCAN's were 14% (0.16 eV) off on average, mostly too small, which passes our bar of 25%. LAK's and HSE06's were 12% off. In amorphous InGaZnO₄, ZnGa₂O₄ and ZnAl₂O₄, seven separations of O 1s from a metal's line, less the same in that metal's own oxide, were 92% (0.23 eV) off in r²SCAN, which misses that bar, though the sources themselves scatter by 0.1 to 0.3 eV. The shifts of metal–metal bonds in GaSe and InSe had the right sign and were 33% too small, but are too few for a test. No shift at a vacancy or a hydride was checked.", "series": "XPS shifts: added H atoms in amorphous In–Ga–Zn oxide (In:Ga:Zn = 2:1:2)", "cell": {"name": "cell 3, site 115, from a search of the whole cell", "atoms_with_no_defect": "In28 Ga14 Zn28 O91", "side_Å": 12.62, "film's_density_g/cm³": 6.03}, "charge": "−1", "hydrogen_is": "a hydroxyl", "atoms_within_4_Å_of_the_defect_or_described_below,_by_their_numbers_in_this_cell,_xyz_in_Å": "H 161: 0.00 0.00 0.00; O 120: -0.52 0.85 -0.06; O 121: 0.62 -1.40 -0.33; Zn 59: 2.17 -1.20 0.78; In 17: -1.97 0.61 -1.60; O 105: -2.34 -1.36 -0.89; In 21: 1.19 -1.07 -2.36; In 2: -0.16 2.83 0.34; In 1: -0.79 -2.91 -0.28; O 101: -0.50 -0.04 -3.02; O 144: 1.30 -0.98 2.61; O 79: 2.83 -0.33 -1.29; Zn 66: -0.71 -1.32 2.91; O 76: 0.73 2.29 2.25; Zn 50: 2.09 0.81 2.61; O 133: -0.92 -2.95 1.78; O 115: -1.58 2.88 -1.46; O 148: 2.15 2.98 -0.36; O 156: -1.79 0.20 3.26; Zn 51: -0.98 1.95 3.12; O 139: -3.62 1.34 -0.34; O 116: 0.16 -3.04 -2.42; In 24: 3.03 1.71 -1.81; O 112: -1.93 3.08 1.62; O 85: 3.67 0.19 1.54; Zn 57: 3.34 -3.30 0.38", "about_this_form": ["Unlike most, this form came from a search of the whole cell, and its H lies within 3.5 Å of the site.", "In r²SCAN this form's highest filled level lies over the conduction edge or within 0.3 eV of it, so in a larger cell the band may take its electrons.", "Its H is bonded as at charge +1, and metals nearby trap the two further electrons. Except in Ga-rich films with no In, such forms nearly always lie over their site's form at +1 in HSE06, even with the Fermi level at the conduction edge."], "atoms": [{"line": "O 1s of atom 120", "is": "a hydroxyl's O", "neighbours_(and_how_many_O_each_metal_has)": "In at 2.06 Å (6 O), In at 2.12 Å (6 O); H at 0.999 Å", "from_the_defect_Å": 1.0, "in_the_perfect_film": "Zn at 1.95 Å (4 O), In at 2.09 Å (6 O), In at 2.20 Å (6 O)", "moved_from_there_Å": 0.56, "initial-state_shift_in_r²SCAN_eV": -0.44, "of_which_the_change_from_the_perfect_film_eV": 0.19, "shift_with_the_hole_eV": {"r²SCAN": 0.12, "LAK": 0.21, "HSE06": 0.09}}, {"line": "Zn 2p of atom 57", "is": "a metal with a share of the trapped electrons", "neighbours": "O at 1.94, 2.04 and 2.06 Å; nearest metal Zn at 2.44 Å", "from_the_defect_Å": 4.71, "in_the_perfect_film": "O at 1.95, 2.00, 2.00 and 2.02 Å; nearest metal In at 3.08 Å", "moved_from_there_Å": 0.34, "s_electrons_gained_in_r²SCAN": 0.11, "initial-state_shift_in_r²SCAN_eV": 0.64, "of_which_the_change_from_the_perfect_film_eV": 0.39, "shift_with_the_hole_eV": {"r²SCAN": -0.52, "LAK": -0.64, "HSE06": -0.73}}, {"line": "Zn 2p of atom 59", "is": "a metal with a share of the trapped electrons", "neighbours": "O at 1.91, 2.03, 2.18 and 2.34 Å; nearest metal Zn at 2.44 Å", "from_the_defect_Å": 2.59, "in_the_perfect_film": "O at 1.95, 1.96, 2.00 and 2.20 Å; nearest metal Zn at 2.64 Å", "moved_from_there_Å": 1.09, "s_electrons_gained_in_r²SCAN": 0.06, "initial-state_shift_in_r²SCAN_eV": 0.33, "of_which_the_change_from_the_perfect_film_eV": 0.23, "shift_with_the_hole_eV": {"r²SCAN": -0.64, "LAK": -0.78, "HSE06": -0.84}}], "other_atoms_within_4_Å": {"columns": "the atom (and its neighbours), its distance from the defect in Å, its initial-state shift in r²SCAN, and the change in that from the perfect film, in eV", "rows": ["O 121 (In2Zn, was In2Zn2) 1.57 -0.72 -0.52", "In 17 (6 O) 2.61 -0.79 -0.28", "O 105 (In2Ga) 2.85 -0.71 -0.20", "In 21 (5 O) 2.85 -0.23 -0.50", "In 2 (6 O) 2.86 -0.01 0.07", "In 1 (6 O) 3.03 -0.53 -0.14", "O 101 (In3) 3.06 -0.24 -0.08", "O 144 (InZn3) 3.07 -0.30 -0.21", "O 79 (In3Zn) 3.13 -0.18 -0.33", "Zn 66 (4 O) 3.27 -0.61 -0.15", "O 76 (InZn3) 3.30 0.02 0.02", "Zn 50 (4 O) 3.45 0.04 -0.03", "O 133 (In2Zn) 3.57 -0.48 -0.10", "O 115 (In3Ga) 3.60 -0.19 -0.17", "O 148 (In2GaZn) 3.69 0.55 0.10", "O 156 (Zn3) 3.73 -0.45 -0.07", "Zn 51 (4 O) 3.81 0.08 -0.02", "O 139 (In3Zn) 3.87 -0.24 -0.16", "O 116 (In3Ga) 3.89 0.26 -0.17", "In 24 (5 O) 3.93 -0.20 0.06", "O 112 (In3Zn) 3.98 0.13 0.02", "O 85 (Zn4, was Zn3) 3.98 -0.17 0.35"]}, "initial-state_shifts_in_r²SCAN_of_the_cell's_90_O_other_than_a_hydroxyl's": {"mean_change_from_the_perfect_film_of_the_14_within_4_Å_eV": -0.11, "greatest_eV": {"here": 0.6, "at_the_same_sites_in_the_perfect_film": 0.59}, "number_over_+0.8_eV": {"here": 0, "at_the_same_sites_in_the_perfect_film": 0}}, "rough_addition_to_the_shifts_beside_the_defect_if_it_were_alone,_with_no_background_or_free_carriers,_as_a_point_charge_in_the_film's_calculated_static_permittivity_eV": -0.21, "mean_seconds_for_one_hole_on_16_vCPUs,_with_the_last_two_starting_from_r²SCAN's_orbitals": {"the start in PBEsol": 197, "r²SCAN": 321, "LAK": 372, "HSE06": 2117}, "run_times": ["r²SCAN ground state, with core levels and field gradients, in VASP, 2 runs (161 to 162 atoms): 564 to 693 s each on 16 vCPUs (AMD EPYC, Intel Xeon).", "single points with a core hole in r²SCAN, then LAK, then HSE06, in VASP, 3 runs (162 atoms): 2,435 to 3,764 s each on 16 vCPUs (AMD EPYC, Intel Xeon).", "LAK ground state, with core levels and field gradients, in VASP (162 atoms): 721 s on 16 vCPUs (AMD EPYC).", "HSE06 ground state, with core levels and field gradients, in VASP (162 atoms): 2,962 s on 16 vCPUs (AMD EPYC)."]}